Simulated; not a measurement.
{"series": "Selective deposition: SiCl₄ [silicon tetrachloride], with no inhibitor, on two surfaces. The first is each member in turn, and the second is amorphous SiO₂ with 4.1 OH per nm²", "what_changes": "the first surface", "about": "These values are gathered from the members' own records, and the series may have further members that aren't given here. A pair of members is compared in the methods that have both. The methods disagree on it if two put it in opposite orders, each by more than any stated margin, and it's otherwise too close to tell if one is within that margin. Signs are counted likewise. A percentage is null where the mean size is within the margin. Agreement between methods doesn't show that they're right.", "quantities": [{"quantity": "log₁₀ of the precursor's uptake on the first surface over that on the second, at 250 °C", "methods_and_checks": ["Plane-wave PAW DFT, on periodic slabs. Learned potentials quenched any glass and proposed the poses and paths, and r²SCAN+rVV10 refined the lowest, so it gives the structures, bond lengths and charges. The other functionals' energies are single points on those structures, with hybrids only where the slab has a gap. A lower pose or path may exist, and only a few sorts of first reaction were searched. Rates are by transition-state theory, with the precursor at 10 Pa, and some vibrations only estimated. They can't exceed the collisions, so methods that reach that limit agree whatever their barriers. The precursor's uptake is how often an empty site gains it for at least a second. Where the bound molecule stays that long, every collision is assumed to count, less any that a calculated saddle before that state turns back. Otherwise it's the collisions times the chance of its likeliest reaction that leaves its central atom there. It has a range where a product can fall back or carry that atom off, or where the whole molecule, if it ignored its neighbours, would fill most sites but leaves within a second, as the further step that uses that state up takes a second or no time. Where r²SCAN+rVV10 has a by-product leave within that second, its calculated exit is the further step, and gives no range. A method that gives a member such a range has no value for it, so the tallies leave it out, and can overstate the agreement. An H that splits off on a metal is assumed not to return. rev-vdW-DF2 and optB88-vdW are close kin, so their agreement shows little. A star marks what is bound to the surface, and ·H a molecule or ligand that has taken up a hydrogen. This method's transition states missed our check against measurements: r²SCAN+rVV10 put 18 of 19, mostly of small molecules on silicon and metals, lower against the gas than experiments do, and was off by 0.38 eV on average (76% of their mean size, or 3.7 decades in a rate at 250 °C), and rev-vdW-DF2 by 0.30 eV (59%). A second check judged r²SCAN+rVV10's mean errors by pass marks that we fixed beforehand. Its measurements are mostly of small molecules, and its desorptions mostly of weakly bound ones, near 200 K. The 55 free-energy barriers to desorption from metals were 22% off, mostly too high, which passes, but is no better than guessing one value for all (rev-vdW-DF2 was 30% off, mostly too low, and misses). Without Au and Ag r²SCAN+rVV10's error is 32%, which would miss. The 31 on bare oxides and graphite were 18% off, which passes (rev-vdW-DF2 was 29% off, and misses). The 20 prefactors of desorption were 1.5 decades off, mostly too high, which only just passes, but is no better than guessing one value for all. The 16 free-energy barriers to a first reaction on metals were 26% off, mostly too low, which misses (rev-vdW-DF2 was 26% off, mostly too low, and misses). The 14 free-energy barriers to a layer's decomposition on metals were 51% off, mostly too high, which misses, and is no better than guessing one value for all (rev-vdW-DF2 was 50% off, and misses). The worst was four times too high, in a perfect layer that left its fragments no free site, and 3 more layers gave no value. The 10 chances that a precursor reacts at a collision were 4.2 decades off, too high in 8, which misses, and is no better than guessing one value for all (rev-vdW-DF2 was 4.0 decades off, too high in 8, and misses). About half of those references are our estimates from the dose that saturates a face, whereas the calculation is for its best site. The 12 chances that H₂ or CH₄ reacts at a collision with a metal were 1.6 decades off, too high in 12, which passes (rev-vdW-DF2 was 1.0 decades off, too high in 10, and passes). The 43 full layers' densities were 27% off, which misses. On metals the outcome was right for 42 of 43 molecules that react on heating, and 18 of 27 that leave whole, which misses. Another 5 of its slowest cases hadn't ended. No rate was checked for a precursor of Mo, Ru or Hf, on a native oxide, or for any precursor on a layer. Such calculations failed our test of whether they predict a measured selectivity. A kinetic rule, which we fixed beforehand, turned their energies into a call of growth on one surface, on the other, or with no selectivity. It was right for 22 of 50 published cases (44%), where always saying “no selectivity” is right for 25. Of the 25 selective cases it got 6 and had 3 backwards, and it called 9 of the other 25 selective. Where all the functionals agreed it was right for 19 of 38. On 24 further cases it got 11, as does that same guess. This tests the slabs, the energies and that rule together, and says nothing of any one energy's accuracy. The simpler comparisons of rates that are given here weren't tested themselves, and neither they nor the methods' agreement should be read as a forecast of whether or where a film grows. Each surface is one small, ideal patch, which is taken to stay as it is. A rate is that of the most reactive site that was found, however scarce, so a face with few such sites can seem as reactive as one with many. Steps, grain boundaries, dirt, later reactions, the precursor's decomposition in the gas and the growth of nuclei are left out, so a ratio of first steps' rates isn't a film's selectivity."], "members": [{"member": "Ge(100)-(2×1), with one H on each dimer atom", "note": "By r²SCAN+rVV10, on H-terminated Ge the precursor is taken up by reacting (Ge–H* + SiCl₄ → Ge–SiCl₃* + HCl), at under 10^-10 s⁻¹. On H-terminated Ge every H is taken to stay, but some may leave as H₂ at this temperature, and the uptake at the freed atoms, which is left out, could be far faster and so overturn any lead of the other face's. On SiO₂ the precursor is taken up by reacting (O–H* + SiCl₄ → O–SiCl₃* + HCl), at very roughly 10^-5 s⁻¹. On SiO₂ the top is approximate, so the rate is rough. Its calculated uptake is at least tenfold faster on SiO₂ by all 5 methods. It's under 10^-4 s⁻¹ on both by all 5 methods. Its reaction on SiO₂ has these doubts. Its top is a saddle that a separate search of ours found, and wasn't converged again here. Our H-terminated Ge(100) is taken to keep all its H, but a dimer's loss of H₂ costs only 1.3 eV on average in r²SCAN+rVV10. So a hot face has some bare dimers, whose reactions are left out, and can outweigh those that are given."}, {"member": "Si(100)-(2×1), with one Cl on each dimer atom", "note": "By r²SCAN+rVV10, on Cl-terminated Si the precursor is taken up by reacting (SiCl₄ → SiCl₃* + Cl*, opening one of the face's Si–Si bonds), at under 10^-10 s⁻¹. On SiO₂ the precursor is taken up by reacting (O–H* + SiCl₄ → O–SiCl₃* + HCl), at very roughly 10^-5 s⁻¹. On SiO₂ the top is approximate, so the rate is rough. Its calculated uptake is at least tenfold faster on SiO₂ by all 4 methods. It's under 10^-4 s⁻¹ on both by all 4 methods. Its reaction on Cl-terminated Si has these doubts. Its reaction energy is that of a lower form of the product, to which no way was calculated. Its reaction on SiO₂ has these doubts. Its top is a saddle that a separate search of ours found, and wasn't converged again here.", "r²SCAN+rVV10": -29.5, "rev-vdW-DF2": -25.7, "optB88-vdW": -26.1, "HSE06-D3(BJ)": -28.0}, {"member": "Si(100)-(2×1), with one H on each dimer atom", "note": "By r²SCAN+rVV10, on H-terminated Si the precursor is taken up by reacting (Si–H* + SiCl₄ → Si–SiCl₃* + HCl), at under 10^-10 s⁻¹. On H-terminated Si part of that reaction's way has no calculated top, so the rate may be too high. On SiO₂ the precursor is taken up by reacting (O–H* + SiCl₄ → O–SiCl₃* + HCl), at very roughly 10^-5 s⁻¹. On SiO₂ the top is approximate, so the rate is rough. Its calculated uptake is at least tenfold faster on SiO₂ by all 5 methods. It's under 10^-4 s⁻¹ on both by all 5 methods. Its reaction on H-terminated Si has these doubts. Its path passes through a neutral SiHCl₃ with no bond to the face, and then climbs 2.07 eV. That molecule may desorb first, so this rate is an upper limit. Its reaction on SiO₂ has these doubts. Its top is a saddle that a separate search of ours found, and wasn't converged again here. Our H-terminated Si(100) is taken to keep all its H, but a dimer's loss of H₂ costs only 2.2 eV on average in r²SCAN+rVV10. So a hot face has some bare dimers, whose reactions are left out, and can outweigh those that are given."}, {"member": "Si(110), with one H on each top Si atom", "note": "By r²SCAN+rVV10, on H-terminated Si(110) the precursor is taken up by reacting (Si–H* + SiCl₄ → Si–SiCl₃* + HCl), at under 10^-10 s⁻¹. On SiO₂ the precursor is taken up by reacting (O–H* + SiCl₄ → O–SiCl₃* + HCl), at very roughly 10^-5 s⁻¹. On SiO₂ the top is approximate, so the rate is rough. Its calculated uptake is at least tenfold faster on SiO₂ by all 5 methods. It's under 10^-4 s⁻¹ on both by all 5 methods. Its reaction on SiO₂ has these doubts. Its top is a saddle that a separate search of ours found, and wasn't converged again here."}, {"member": "Si₀.₅Ge₀.₅(100)-(2×1), with one Cl on each dimer atom", "note": "By r²SCAN+rVV10, on Cl-terminated SiGe the precursor is taken up by reacting (SiCl₄ → SiCl₃* + Cl*, opening one of the face's Si–Ge bonds), at under 10^-10 s⁻¹. On SiO₂ the precursor is taken up by reacting (O–H* + SiCl₄ → O–SiCl₃* + HCl), at very roughly 10^-5 s⁻¹. On SiO₂ the top is approximate, so the rate is rough. Its calculated uptake is at least tenfold faster on SiO₂ by all 4 methods. It's under 10^-4 s⁻¹ on both by all 4 methods. Its reaction on SiO₂ has these doubts. Its top is a saddle that a separate search of ours found, and wasn't converged again here.", "r²SCAN+rVV10": -22.4, "optB88-vdW": -19.6, "HSE06-D3(BJ)": -21.5}, {"member": "Si₀.₅Ge₀.₅(100)-(2×1), with one H on each dimer atom", "note": "By r²SCAN+rVV10, on H-terminated SiGe the precursor is taken up by reacting (Ge–H* + SiCl₄ → Ge–SiCl₃* + HCl), at under 10^-10 s⁻¹. On H-terminated SiGe every H is taken to stay, but some may leave as H₂ at this temperature, and the uptake at the freed atoms, which is left out, could be far faster and so overturn any lead of the other face's. On SiO₂ the precursor is taken up by reacting (O–H* + SiCl₄ → O–SiCl₃* + HCl), at very roughly 10^-5 s⁻¹. On SiO₂ the top is approximate, so the rate is rough. Its calculated uptake is at least tenfold faster on SiO₂ by all 4 methods. It's under 10^-4 s⁻¹ on both by all 4 methods. Its reaction on SiO₂ has these doubts. Its top is a saddle that a separate search of ours found, and wasn't converged again here. Our H-terminated SiGe(100) is taken to keep all its H, but a dimer's loss of H₂ costs only 1.7 eV on average in r²SCAN+rVV10. So a hot face has some bare dimers, whose reactions are left out, and can outweigh those that are given."}, {"member": "bare Ge(100), with buckled dimers (p(2×2))", "note": "By r²SCAN+rVV10, on bare Ge the precursor is taken up by reacting (SiCl₄ → SiCl₃* + Cl* (one of its paths)), at about 10^0 s⁻¹. On bare Ge that reaction may have an easier way than the one that is given, so the rate may be too low. On bare Ge a reaction whose path wasn't found could be faster. On SiO₂ the precursor is taken up by reacting (O–H* + SiCl₄ → O–SiCl₃* + HCl), at very roughly 10^-5 s⁻¹. On SiO₂ the top is approximate, so the rate is rough. Its calculated uptake is at least tenfold faster on bare Ge by all 4 methods. Its binding on bare Ge has these doubts. Scissions were searched for within a row of dimers. One across the trough between two rows is given only if a pose fell that way, and its top might be lower, as one molecule's was by 0.25 eV. Its reaction on bare Ge has these doubts. Another proposed path, which might be lower, came to nothing in DFT. Its reaction on SiO₂ has these doubts. Its top is a saddle that a separate search of ours found, and wasn't converged again here.", "r²SCAN+rVV10": 4.8, "rev-vdW-DF2": 5.3, "optB88-vdW": 4.6, "HSE06-D3(BJ)": 6.3}, {"member": "bare Si(100), with buckled dimers (p(2×2))", "note": "By r²SCAN+rVV10, on bare Si the precursor is taken up by reacting (SiCl₄ → SiCl₃* + Cl* (one of its paths)), at about 10^0 s⁻¹. On bare Si that reaction may have an easier way than the one that is given, so the rate may be too low. On bare Si a reaction whose path wasn't found could be faster. On SiO₂ the precursor is taken up by reacting (O–H* + SiCl₄ → O–SiCl₃* + HCl), at very roughly 10^-5 s⁻¹. On SiO₂ the top is approximate, so the rate is rough. Its calculated uptake is at least tenfold faster on bare Si by all 4 methods. Its binding on bare Si has these doubts. Scissions were searched for within a row of dimers. One across the trough between two rows is given only if a pose fell that way, and its top might be lower, as one molecule's was by 0.25 eV. Its reaction on bare Si has these doubts. Another proposed path, which might be lower, came to nothing in DFT. Its reaction on SiO₂ has these doubts. Its top is a saddle that a separate search of ours found, and wasn't converged again here.", "r²SCAN+rVV10": 5.8, "rev-vdW-DF2": 7.3, "optB88-vdW": 6.8, "HSE06-D3(BJ)": 7.8}, {"member": "bare Si₀.₅Ge₀.₅(100), with buckled dimers (p(2×2))", "note": "By r²SCAN+rVV10, on bare SiGe the precursor is taken up by reacting (SiCl₄ → SiCl₃* + Cl* (one of its paths)), at about 10^0 s⁻¹. On bare SiGe part of that reaction's way has no calculated top, so the rate may be too high. On bare SiGe that reaction may have an easier way than the one that is given, so the rate may be too low. On bare SiGe a reaction whose path wasn't found could be faster. On SiO₂ the precursor is taken up by reacting (O–H* + SiCl₄ → O–SiCl₃* + HCl), at very roughly 10^-5 s⁻¹. On SiO₂ the top is approximate, so the rate is rough. Its calculated uptake is at least tenfold faster on bare SiGe by all 4 methods. Its binding on bare SiGe has these doubts. Scissions were searched for within a row of dimers. One across the trough between two rows is given only if a pose fell that way, and its top might be lower, as one molecule's was by 0.25 eV. Its reaction on bare SiGe has these doubts. Another proposed path, which might be lower, came to nothing in DFT. One of its bonds parts where no saddle was located, so its saddle is that of another stage. Its reaction on SiO₂ has these doubts. Its top is a saddle that a separate search of ours found, and wasn't converged again here.", "r²SCAN+rVV10": 5.3, "rev-vdW-DF2": 6.2, "optB88-vdW": 5.8, "HSE06-D3(BJ)": 7.2}], "agreement": {"margin": 1.0, "all methods": {"on_each_member's_sign": {"agree": 5, "disagree": 0}, "on_each_pair's_order": {"agree": 7, "disagree": 0, "too_close_to_tell": 3}}, "optB88-vdW against r²SCAN+rVV10": {"on_each_member's_sign": {"agree": 5, "disagree": 0}, "on_each_pair's_order": {"agree": 7, "disagree": 0, "too_close_to_tell": 3}, "mean_difference": 1.5, "mean_absolute_difference_as_percent_of_the_mean_size": 11.7, "mean_absolute_difference_in_changes_between_members_as_percent_of_their_mean_size": 9.7}, "HSE06-D3(BJ) against r²SCAN+rVV10": {"on_each_member's_sign": {"agree": 5, "disagree": 0}, "on_each_pair's_order": {"agree": 7, "disagree": 0, "too_close_to_tell": 3}, "mean_difference": 1.56, "mean_absolute_difference_as_percent_of_the_mean_size": 11.5, "mean_absolute_difference_in_changes_between_members_as_percent_of_their_mean_size": 2.6}, "rev-vdW-DF2 against r²SCAN+rVV10": {"on_each_member's_sign": {"agree": 4, "disagree": 0}, "on_each_pair's_order": {"agree": 3, "disagree": 0, "too_close_to_tell": 3}, "mean_difference": 1.68, "mean_absolute_difference_as_percent_of_the_mean_size": 14.8, "mean_absolute_difference_in_changes_between_members_as_percent_of_their_mean_size": 9.9}}}, {"quantity": "the precursor's binding energy on the first clean surface less that on the second, in eV, which is negative where the first binds it more strongly", "methods_and_checks": ["Plane-wave PAW DFT, on periodic slabs. Learned potentials quenched any glass and proposed the poses and paths, and r²SCAN+rVV10 refined the lowest, so it gives the structures, bond lengths and charges. The other functionals' energies are single points on those structures, with hybrids only where the slab has a gap. A lower pose or path may exist, and only a few sorts of first reaction were searched. This method's transition states missed our check against measurements: r²SCAN+rVV10 put 18 of 19, mostly of small molecules on silicon and metals, lower against the gas than experiments do, and was off by 0.38 eV on average (76% of their mean size, or 3.7 decades in a rate at 250 °C), and rev-vdW-DF2 by 0.30 eV (59%). A second check judged r²SCAN+rVV10's mean errors by pass marks that we fixed beforehand. Its measurements are mostly of small molecules, and its desorptions mostly of weakly bound ones, near 200 K. The 55 free-energy barriers to desorption from metals were 22% off, mostly too high, which passes, but is no better than guessing one value for all (rev-vdW-DF2 was 30% off, mostly too low, and misses). Without Au and Ag r²SCAN+rVV10's error is 32%, which would miss. The 31 on bare oxides and graphite were 18% off, which passes (rev-vdW-DF2 was 29% off, and misses). The 20 prefactors of desorption were 1.5 decades off, mostly too high, which only just passes, but is no better than guessing one value for all. The 16 free-energy barriers to a first reaction on metals were 26% off, mostly too low, which misses (rev-vdW-DF2 was 26% off, mostly too low, and misses). The 14 free-energy barriers to a layer's decomposition on metals were 51% off, mostly too high, which misses, and is no better than guessing one value for all (rev-vdW-DF2 was 50% off, and misses). The worst was four times too high, in a perfect layer that left its fragments no free site, and 3 more layers gave no value. The 10 chances that a precursor reacts at a collision were 4.2 decades off, too high in 8, which misses, and is no better than guessing one value for all (rev-vdW-DF2 was 4.0 decades off, too high in 8, and misses). About half of those references are our estimates from the dose that saturates a face, whereas the calculation is for its best site. The 12 chances that H₂ or CH₄ reacts at a collision with a metal were 1.6 decades off, too high in 12, which passes (rev-vdW-DF2 was 1.0 decades off, too high in 10, and passes). The 43 full layers' densities were 27% off, which misses. On metals the outcome was right for 42 of 43 molecules that react on heating, and 18 of 27 that leave whole, which misses. Another 5 of its slowest cases hadn't ended. No rate was checked for a precursor of Mo, Ru or Hf, on a native oxide, or for any precursor on a layer. These are calculated steps on ideal slabs, and no forecast of whether or where a film grows, even where the methods agree. A rule that we built on such steps called 22 of 50 published cases of selective deposition rightly (44%), where always saying “no selectivity” gets 25."], "members": [{"member": "Ge(100)-(2×1), with one H on each dimer atom", "note": "Our H-terminated Ge(100) is taken to keep all its H, but a dimer's loss of H₂ costs only 1.3 eV on average in r²SCAN+rVV10. So a hot face has some bare dimers, whose reactions are left out, and can outweigh those that are given.", "r²SCAN+rVV10": 0.25, "rev-vdW-DF2": 0.26, "optB88-vdW": 0.36, "HSE06-D3(BJ)": 0.25, "ωB97M-V": 0.18}, {"member": "Si(100)-(2×1), with one Cl on each dimer atom", "r²SCAN+rVV10": 0.31, "rev-vdW-DF2": 0.29, "optB88-vdW": 0.4, "HSE06-D3(BJ)": 0.4, "ωB97M-V": 0.3}, {"member": "Si(100)-(2×1), with one H on each dimer atom", "note": "Our H-terminated Si(100) is taken to keep all its H, but a dimer's loss of H₂ costs only 2.2 eV on average in r²SCAN+rVV10. So a hot face has some bare dimers, whose reactions are left out, and can outweigh those that are given.", "r²SCAN+rVV10": 0.29, "rev-vdW-DF2": 0.25, "optB88-vdW": 0.36, "HSE06-D3(BJ)": 0.29, "ωB97M-V": 0.22}, {"member": "Si(110), with one H on each top Si atom", "r²SCAN+rVV10": 0.29, "rev-vdW-DF2": 0.24, "optB88-vdW": 0.37, "HSE06-D3(BJ)": 0.33, "ωB97M-V": 0.25}, {"member": "Si₀.₅Ge₀.₅(100)-(2×1), with one Cl on each dimer atom", "r²SCAN+rVV10": 0.3, "rev-vdW-DF2": 0.29, "optB88-vdW": 0.4, "HSE06-D3(BJ)": 0.39, "ωB97M-V": 0.3}, {"member": "Si₀.₅Ge₀.₅(100)-(2×1), with one H on each dimer atom", "note": "Our H-terminated SiGe(100) is taken to keep all its H, but a dimer's loss of H₂ costs only 1.7 eV on average in r²SCAN+rVV10. So a hot face has some bare dimers, whose reactions are left out, and can outweigh those that are given.", "r²SCAN+rVV10": 0.27, "rev-vdW-DF2": 0.25, "optB88-vdW": 0.35, "HSE06-D3(BJ)": 0.27, "ωB97M-V": 0.19}, {"member": "bare Ge(100), with buckled dimers (p(2×2))", "note": "Its binding on bare Ge has these doubts. Scissions were searched for within a row of dimers. One across the trough between two rows is given only if a pose fell that way, and its top might be lower, as one molecule's was by 0.25 eV.", "r²SCAN+rVV10": 0.15, "rev-vdW-DF2": 0.16, "optB88-vdW": 0.26, "HSE06-D3(BJ)": 0.12}, {"member": "bare Si(100), with buckled dimers (p(2×2))", "note": "Its binding on bare Si has these doubts. Scissions were searched for within a row of dimers. One across the trough between two rows is given only if a pose fell that way, and its top might be lower, as one molecule's was by 0.25 eV.", "r²SCAN+rVV10": 0.17, "rev-vdW-DF2": 0.12, "optB88-vdW": 0.24, "HSE06-D3(BJ)": 0.13}, {"member": "bare Si₀.₅Ge₀.₅(100), with buckled dimers (p(2×2))", "note": "Its binding on bare SiGe has these doubts. Scissions were searched for within a row of dimers. One across the trough between two rows is given only if a pose fell that way, and its top might be lower, as one molecule's was by 0.25 eV.", "r²SCAN+rVV10": 0.14, "rev-vdW-DF2": 0.12, "optB88-vdW": 0.23, "HSE06-D3(BJ)": 0.1}], "agreement": {"margin": 0.05, "all methods": {"on_each_member's_sign": {"agree": 9, "disagree": 0}, "on_each_pair's_order": {"agree": 18, "disagree": 0, "too_close_to_tell": 18}}, "rev-vdW-DF2 against r²SCAN+rVV10": {"on_each_member's_sign": {"agree": 9, "disagree": 0}, "on_each_pair's_order": {"agree": 18, "disagree": 0, "too_close_to_tell": 18}, "mean_difference": -0.0211, "mean_absolute_difference_as_percent_of_the_mean_size": 10.6, "mean_absolute_difference_in_changes_between_members_as_percent_of_their_mean_size": 34.0}, "optB88-vdW against r²SCAN+rVV10": {"on_each_member's_sign": {"agree": 9, "disagree": 0}, "on_each_pair's_order": {"agree": 18, "disagree": 0, "too_close_to_tell": 18}, "mean_difference": 0.0889, "mean_absolute_difference_as_percent_of_the_mean_size": 36.9, "mean_absolute_difference_in_changes_between_members_as_percent_of_their_mean_size": 23.4}, "HSE06-D3(BJ) against r²SCAN+rVV10": {"on_each_member's_sign": {"agree": 9, "disagree": 0}, "on_each_pair's_order": {"agree": 19, "disagree": 0, "too_close_to_tell": 17}, "mean_difference": 0.0122, "mean_absolute_difference_as_percent_of_the_mean_size": 15.2, "mean_absolute_difference_in_changes_between_members_as_percent_of_their_mean_size": 74.5}, "ωB97M-V against r²SCAN+rVV10": {"on_each_member's_sign": {"agree": 6, "disagree": 0}, "on_each_pair's_order": {"agree": 1, "disagree": 0, "too_close_to_tell": 14}, "mean_difference": -0.045, "mean_absolute_difference_as_percent_of_the_mean_size": 15.8, "mean_absolute_difference_in_changes_between_members_as_percent_of_their_mean_size": null}}}]}